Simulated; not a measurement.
{"formula": "Ba6Sr2RhPt", "space_group": "Fm-3m", "property": "plasma frequency and Fermi velocity", "method": {"name": "r²SCAN", "program": "The DFT code and BoltzTraP2 26.3.1", "known_error": "In our tests on 28 metals, its plasma frequencies missed the measured ones by 13% in the median and were mostly too high, most of all in the magnets Fe and FeSn, at 1.7 and 2.6 times the measured."}, "notes": ["BoltzTraP2 interpolated the bands from 120 irreducible k-points. The sums over the Fermi surface are at 300 K, without spin–orbit coupling. The plasma frequency is Drude's, unscreened. All electrons are taken to have one mean free path λ, which isn't calculated. Correlations that make electrons heavier are left out."], "values": {"plasma_frequency_eV": 2.45, "rms_fermi_velocity_1e5_m_per_s": 3.42, "resistivity_times_mean_free_path_1e-16_ohm_m2": 29.5}, "structure": {"cell": {"a": 12.608}, "sites": [["Ba", "24e", 0.2472, 0, 0], ["Sr", "8c", 0.25, 0.25, 0.25], ["Rh", "4a", 0, 0, 0], ["Pt", "4b", 0.5, 0.5, 0.5]], "relaxed_in": "r²SCAN", "starting_structure": "a calculated one from the Alexandria database"}, "ground_state": {"method": "r²SCAN", "program": "dft", "energy_above_hull_meV_per_atom": 58, "magnetic_order": "none"}, "notes_on_the_results": {"notes": ["On their own k-mesh, these sums have 0.98 states per eV and atom at the Fermi level."]}, "run_times": {"this_property": ["r²SCAN single point with band energies, 2 runs (10 atoms, 5×5×5 k-mesh): 16 s (bands at 16 k-points) and 19 s (bands at 22 k-points) on 4 vCPUs (AMD EPYC).", "r²SCAN single point with band energies, 5 runs (10 atoms, 5×5×5 k-mesh): from 11 s (bands at 56 k-points) to 31 s (bands at 320 k-points) on 16 vCPUs (AMD EPYC), summing to 1.8 min.", "BoltzTraP2, band interpolation and Boltzmann transport, 4 runs (10 atoms, 6 bands): from 2 s (56 irreducible k-points) to 6 s (120 irreducible k-points) on 4 vCPUs (AMD EPYC), summing to 15 s.", "Together these used 31 vCPU-minutes."]}}